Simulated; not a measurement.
{"formula": "Li3ScIn2O6", "space_group": "C2/m", "property": "relaxed structure and formation energy", "method": {"name": "r²SCAN", "program": "dft", "known_error": "On oxides and halides in our tests, it missed measured formation enthalpies by 0.07 eV per atom and volumes by 1% on average. Its competing phases and elements may have used any of our builds. Put on one zero, their energies agreed within 0.13 meV per atom in nine of ten, but about one magnetic run in fifty ended in another state."}, "notes": ["A learned potential took the relaxation's first steps, and DFT finished it. No distortion of lower symmetry was looked for, except any that an order of spins or orbitals brings, so the crystal may be unstable against one.", "The hull is built from a list of measured and predicted phases of these elements, in the same method. Most of those were relaxed by a learned potential and then loosely by DFT, which in a few left the potential's cell as it was.", "In our tests the cohesive energies of 22 transition metals missed by 0.4 eV per atom on average, and a compound carries its elements' errors in proportion.", "A label such as Li1 counts that element's sites, in the structure's order.", "The formation energy is relative to bcc Li, hcp Sc (ferromagnetic in r²SCAN, unlike the real metal; the moments lower that metal by about 40 meV per Sc atom), tetragonal In and O₂ molecules.", "Our list of phases has no other structure of this formula, so none was compared.", "The gap in r²SCAN is typically 20 to 30% too narrow, by our tests."], "values": {"formation_energy_eV_per_atom": -2.333, "energy_above_hull_meV_per_atom": 49, "cohesive_energy_eV_per_atom": 4.88, "band_gap_eV": 3.7, "gap_is_direct": false, "least_direct_gap_eV": 3.91, "density_g_per_cm3": 5.09, "volume_Å3_per_atom": 10.65, "magnetic_order": "none", "dimensions_of_bonding": 3, "is_polar": false, "nearest_neighbours_Å": {"Sc–O": 2.13, "In–O": 2.18, "Li–O": 2.2}, "neighbours": {"Li1": "6 O (4 at 2.22 and 2 at 2.27 Å) [LiO₆ octahedron]", "Li2": "6 O (2 at 2.20, 2 at 2.22 and 2 at 2.30 Å) [LiO₆ octahedron]", "Sc": "6 O at 2.13 Å [ScO₆ octahedron]", "In": "6 O (4 at 2.18 and 2 at 2.19 Å) [InO₆ octahedron, angles 85 to 94°]", "O1": "1 Sc at 2.13 Å, 2 In at 2.18 Å and 3 Li (2 at 2.20 and 1 at 2.27 Å)", "O2": "1 Sc at 2.13 Å, 2 In at 2.18 and 2.19 Å and 3 Li (2 at 2.22 and 1 at 2.30 Å)"}, "shortest_distances_of_other_pairs_Å": {"Li–Sc": 3.06, "Li–In": 3.08, "Li–Li": 3.08, "In–In": 3.14, "Sc–In": 3.14}, "lowest_mixture_of_other_formulas": [{"formula": "LiInO2", "space_group": "I4_1/amd", "share_of_atoms": 0.667, "formation_energy_eV_per_atom": -1.95, "structure_is_from": "the Materials Project"}, {"formula": "LiScO2", "space_group": "I4_1/amd", "share_of_atoms": 0.333, "formation_energy_eV_per_atom": -3.247, "structure_is_from": "the Materials Project"}], "energy_above_that_mixture_meV_per_atom": 49}, "structure": {"cell": {"a": 5.445, "b": 9.437, "c": 5.293, "beta": 109.99}, "sites": [["Li", "2a", 0, 0, 0], ["Li", "4g", 0, 0.3368, 0], ["Sc", "2d", 0, 0.5, 0.5], ["In", "4h", 0, 0.1669, 0.5], ["O", "4i", 0.2535, 0, 0.7368], ["O", "8j", 0.2415, 0.3374, 0.7376]], "relaxed_in": "r²SCAN", "before_relaxation": {"source": "a calculated one from the Alexandria database", "space_group": "C2/m", "cell": {"a": 5.505, "b": 9.536, "c": 5.37, "beta": 110.02}, "sites": [["Li", "2a", 0, 0, 0], ["Li", "4g", 0, 0.3357, 0], ["Sc", "2d", 0, 0.5, 0.5], ["In", "4h", 0, 0.1669, 0.5], ["O", "4i", 0.255, 0, 0.737], ["O", "8j", 0.2415, 0.338, 0.738]]}}, "notes_on_the_results": {"notes": ["Through its 6 O, each Li shares edges with 6 Li, 2 Sc and 4 In, and corners with 2 Sc and 4 In. Through its 6 O, Sc shares edges with 6 Li and 6 In, and corners with 6 Li. Through its 6 O, In shares edges with 6 Li, 3 Sc and 3 In, and corners with 6 Li.", "No moments survive from a start with parallel spins.", "The band gap is indirect, from the zone-boundary point k = (0, 1, 0) to Γ. The least direct gap lies at Γ. Here k is in the reciprocal axes of the conventional cell."]}, "run_times": {"relaxation_and_ground_state": ["The learned potential PET-MAD, first guess at the structure, which DFT may not use (12 atoms): 14 s on 4 vCPUs (Intel Xeon).", "r²SCAN single point, 2 runs (12 atoms): 14 s (80 k-points, spin-polarised) and 22 s (288 k-points) on 4 vCPUs (Intel Xeon).", "r²SCAN relaxation (12 atoms, 80 k-points, 5 steps): 18 s on 4 vCPUs (Intel Xeon).", "r²SCAN single point with band energies (12 atoms, 80 k-points, bands at 150 k-points): 9 s on 16 vCPUs (Intel Xeon).", "r²SCAN single point with band energies, 2 runs (12 atoms, 80 k-points): 9 s (bands at 17 k-points) and 11 s (bands at 20 k-points) on 4 vCPUs (Intel Xeon).", "Together these used 8.3 vCPU-minutes."]}}